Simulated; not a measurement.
{"formula": "ScAg", "space_group": "Pm-3m", "property": "core-level shift in X-ray photoemission", "of": {"line": "Sc 2p", "reference": "scandium, in space group 194"}, "method": {"name": "r²SCAN without spin–orbit coupling, with a core electron lifted to the Fermi level on one atom in a supercell of 32 atoms, and the valence electrons relaxed (ΔSCF). Our own script subtracts the reference crystal's result", "program": "VASP 6.6.1", "known_error": "In our tests on 43 lines of metals it missed the measured shifts by 0.3 eV on average, and Pd's and Pt's in intermetallics were about 0.6 too high."}, "notes": ["A positive shift is a higher binding energy than the reference's. The initial-state part is from the level's depth in the ground state, and the screening part is positive where the hole is screened less well than in the reference. Satellites, vibrations and surfaces are left out.", "The level's depth is from the crystal's own cell, and the screening part from two runs of the supercell with the same settings, with the hole and without. There the hole's atom is a species of its own, and the others may have softer PAW files.", "The reference was calculated at its measured structure."], "structure": {"cell": {"a": 3.415}, "sites": [["Sc", "1a", 0, 0, 0], ["Ag", "1b", 0.5, 0.5, 0.5]], "relaxed_in": "r²SCAN", "starting_structure": "a measured one from the Crystallography Open Database"}, "values": {"binding_energy_from_the_fermi_level_eV": 399.09, "binding_energy_shift_eV": 0.79, "initial_state_part_eV": 0.85, "screening_part_eV": -0.06, "counted_from": "the Fermi level", "reference_counted_from": "the Fermi level"}, "ground_state": {"method": "r²SCAN", "program": "our DFT code", "energy_above_hull_meV_per_atom": 0, "magnetic_order": "none"}, "run_times": {"this_property": ["VASP, r²SCAN ground state with its core levels, 2 runs (2 atoms): 19 s (5,324 k-points) and 26 s (5,200 k-points) on 16 vCPUs (AMD EPYC).", "VASP, r²SCAN ΔSCF core-level binding energy from a ground state and a core-hole run, 2 runs: 11 min (36 atoms, 48 k-points) and 11 min (32 atoms, 4×4×4 k-mesh) on 16 vCPUs.", "Together these used 6.1 vCPU-hours.", "Its runs, timed or not, include those on its reference."]}}